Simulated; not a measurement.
{"formula": "Na2Sn5Br12", "space_group": "C2/m", "property": "orbital make-up of the electronic states", "method": {"name": "r²SCAN+rVV10, with Löwdin's projections of the states", "program": "our DFT code", "known_error": "In our tests on 61 crystals, our DFT code and VASP agreed within 0.05 eV on a centre and 1 point on a share nine times in ten, but another choice of orbitals often changes a share by 10 to 60% of itself, and typically moves a centre by 0.1 eV, or by 0.3 for an early metal's d and 0.7 for a metal's p."}, "notes": ["Our DFT code projects the states on free atoms' orbitals, made orthogonal by Löwdin's method, and our own script averages over energy, so counts and shares are approximate.", "A shell's centre is the mean energy of the middle 80% of its filled states, over all its element's atoms, and its marks are the means around their 10% and 90% points. Its count includes its share of the bonds, so a formally empty shell has one too.", "Energies are from the valence-band top, and states are counted down to −17 eV. A shell may have gaps between its marks, so its centre is a mean and needn't be a level. Weight in a distant band can pull a mark far out, and the centre too.", "The shares of the highest filled and the lowest empty state are means over any states that are degenerate with them. Those within 0.3 eV can differ, since a flatter band nearby can outweigh that state.", "The rest of the states lies in shells that aren't named, such as most elements' outer s, or in no orbital, as between the atoms. Most metals' empty p shells aren't projected on, so their neighbours' counts and shares take in part of that weight.", "These states are calculated without spin–orbit coupling, which would split Br 4p and Sn 5p.", "The remaining notes are on the crystal's structure and ground state.", "The gap of a halide in r²SCAN+rVV10 is typically 25 to 35% too narrow, by our tests."], "values": {"filled_shells": {"Sn 5s": {"electrons_per_atom": 1.9, "centre_eV": -5.28, "lower_mark_eV": -8.0, "upper_mark_eV": -0.6}, "Sn 5p": {"electrons_per_atom": 1.5, "centre_eV": null, "lower_mark_eV": null, "upper_mark_eV": -1.5}, "Br 4p": {"electrons_per_atom": 5.4, "centre_eV": -2.45, "lower_mark_eV": -4.3, "upper_mark_eV": -1.2}}, "shares_within_0.3_eV_of_the_valence_band_top_percent": {"Br 4p": 55, "Sn 5s": 30, "Sn 5p": 13, "the rest": 2}, "shares_within_0.3_eV_of_the_conduction_band_bottom_percent": {"Sn 5p": 81, "Br 4p": 7, "Sn 5s": 1, "the rest": 12}, "shares_of_the_highest_filled_state_percent": {"Br 4p": 52, "Sn 5s": 31, "Sn 5p": 14, "the rest": 2}, "shares_of_the_lowest_empty_state_percent": {"Sn 5p": 81, "Br 4p": 5, "Sn 5s": 1, "the rest": 13}}, "structure": {"cell": {"a": 15.452, "b": 8.46, "c": 10.347, "beta": 109.48}, "sites": [["Na", "4g", 0, 0.2459, 0], ["Sn", "2c", 0, 0, 0.5], ["Sn", "4i", 0.2473, 0, 0.0033], ["Sn", "4i", 0.3378, 0, 0.6359], ["Br", "4i", 0.0656, 0, 0.8223], ["Br", "4i", 0.4834, 0, 0.1884], ["Br", "8j", 0.128, 0.2531, 0.5111], ["Br", "8j", 0.1906, 0.2302, 0.1537]], "relaxed_in": "r²SCAN+rVV10", "starting_structure": "a calculated one from the Alexandria database"}, "ground_state": {"method": "r²SCAN+rVV10", "program": "our DFT code", "energy_above_hull_meV_per_atom": 68, "magnetic_order": "none"}, "notes_on_the_results": {"notes": ["Part of Sn 5p lies far down, among the s bands, which pull its lower mark down to −14.3 eV, and can pull its centre too, which comes out at −4.38 eV, so neither is given as a value."]}, "run_times": {"this_property": ["Our DFT code, r²SCAN+rVV10 single point with density of states (19 atoms, 48 k-points, 384-point k-mesh for the density of states): 72 s on 16 vCPUs (Intel Xeon)."]}}